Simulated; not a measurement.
{"formula": "Li2SeO4·H2O", "space_group": "P2_1", "property": "Seebeck coefficient against doping and temperature", "of": {"carriers": "holes"}, "method": {"name": "Boltzmann equation at a constant relaxation time, on HSE06's bands with spin–orbit coupling, as our own script fitted them to its levels and r²SCAN's", "program": "The DFT code and BoltzTraP2 26.3.1", "known_error": "In our only tests with gaps over 1 eV in r²SCAN, on three oxides and TiCoSb, whose gaps reach 2.2 eV, it fell short of all 14 measured coefficients, typically by a third. Our checks add no k-points between the lines that a note describes, so a value can occasionally be off by several times what they show, above all where many bands cross near an edge, as in a supercell."}, "notes": ["Each mass is that of one parabolic band with as many holes and the same conductivity or Seebeck coefficient.", "The values without an axis are for grains of all orientations side by side. In so low a symmetry the axes are the conductivity's principal ones, which are found anew at each doping and temperature.", "While one sign of carrier conducts, the coefficient depends on how the relaxation time changes with energy, and not on its length. The second set of values has scattering in proportion to the density of states, which in doped crystals missed measurements by more, nearly always falling short, and sometimes had the wrong sign.", "Doping only moves the Fermi level in the static crystal's bands, which is crude at 10²¹ per cm³. Phonon drag and polarons are left out, and whether the crystal can be so doped or so heated isn't calculated.", "The remaining notes are on the crystal's structure and ground state.", "The gap in r²SCAN is typically 20 to 30% too narrow, by our tests."], "caution": "Some of these results are doubtful; see the notes after them.", "structure": {"cell": {"a": 5.588, "b": 4.98, "c": 8.411, "beta": 107.28}, "sites": [["Li", "2a", 0.0607, 0, 0.3975], ["Li", "2a", 0.1843, 0.5114, 0.003], ["H", "2a", 0.4574, 0.8762, 0.3215], ["H", "2a", 0.5086, 0.115, 0.4509], ["Se", "2a", 0.2175, 0.012, 0.7924], ["O", "2a", 0.0542, 0.1336, 0.6107], ["O", "2a", 0.109, 0.1399, 0.9379], ["O", "2a", 0.1795, 0.6835, 0.7894], ["O", "2a", 0.4085, 0.9549, 0.4133], ["O", "2a", 0.4884, 0.5957, 0.1738]], "relaxed_in": "r²SCAN", "starting_structure": "a measured one from the Crystallography Open Database"}, "values": {"net_doping_per_cm3": [1e+18, 1e+19, 1e+20, 1e+21], "seebeck_coefficient_microvolt_per_K": {"300 K": [826, 627, 429, 229], "600 K": [870, 671, 473, 274], "900 K": [912, 714, 515, 318]}, "seebeck_coefficient_with_scattering_by_density_of_states_microvolt_per_K": {"300 K": [823, 625, 427, 232], "600 K": [889, 691, 492, 295], "900 K": [956, 757, 559, 363]}, "seebeck_coefficient_by_axis_microvolt_per_K": {"best conducting": {"300 K": [805, 607, 408, 206], "600 K": [841, 642, 444, 243], "900 K": [936, 737, 539, 341]}, "second": {"300 K": [856, 657, 459, 260], "600 K": [893, 695, 496, 297], "900 K": [876, 677, 479, 280]}, "third": {"300 K": [844, 646, 447, 247], "600 K": [900, 701, 503, 305], "900 K": [939, 741, 542, 344]}}, "conductivity_over_relaxation_time_1e18_per_ohm_m_s": {"300 K": [0.0013, 0.013, 0.12, 1.2], "600 K": [0.00076, 0.0075, 0.075, 0.72], "900 K": [0.00058, 0.0058, 0.058, 0.56]}, "conductivity_over_relaxation_time_by_axis_1e18_per_ohm_m_s": {"best conducting": {"300 K": [0.0021, 0.021, 0.21, 1.9], "600 K": [0.0011, 0.011, 0.11, 0.99], "900 K": [0.00077, 0.0077, 0.077, 0.76]}, "second": {"300 K": [0.0012, 0.012, 0.12, 1.2], "600 K": [0.0009, 0.009, 0.09, 0.88], "900 K": [0.0007, 0.007, 0.069, 0.66]}, "third": {"300 K": [0.00042, 0.0042, 0.042, 0.4], "600 K": [0.0003, 0.003, 0.03, 0.3], "900 K": [0.00027, 0.0027, 0.027, 0.27]}}, "fermi_level_below_the_valence_band_top_eV": {"300 K": [-0.21, -0.15, -0.09, -0.02], "600 K": [-0.45, -0.34, -0.22, -0.09], "900 K": [-0.71, -0.53, -0.35, -0.17]}, "conductivity_mass_in_electron_masses": {"300 K": [22, 22, 23, 24], "600 K": [37, 37, 37, 39], "900 K": [49, 49, 49, 50]}, "seebeck_mass_in_electron_masses": {"300 K": [13, 13, 13, 12], "600 K": [9.2, 9.2, 9.2, 8.9], "900 K": [8.5, 8.5, 8.5, 8.4]}, "highest_power_factor_over_relaxation_time_1e10_W_per_m_K2_s": {"300 K": 6.2, "600 K": 5.4, "900 K": 5.7}, "doping_at_that_power_factor_per_cm3": {"300 K": 1e+21, "600 K": 1e+21, "900 K": 1e+21}, "seebeck_coefficient_at_that_power_factor_microvolt_per_K": {"300 K": 229, "600 K": 274, "900 K": 318}, "gap_of_these_bands_eV": 6.44}, "ground_state": {"method": "r²SCAN", "program": "dft", "energy_above_hull_meV_per_atom": 2, "magnetic_order": "none"}, "notes_on_the_results": {"notes": ["The holes are so heavy that they may hop rather than move in bands, which the calculation assumes.", "The bands are r²SCAN's, corrected by a fit to HSE06's own levels at 40 k-points. Near the edges the fit misses a point that is left out of it by about 1 meV, on average.", "The bands have a gap of 6.44 eV, against a gap of 5.11 eV in r²SCAN with spin–orbit coupling.", "Within 0.3 eV of their top, the valence bands have maxima at the zone-boundary point k = (0.5, 0, −0.5) (one valley), at the zone-boundary point k = (0, 0.5, 0) (one valley, 0.02 eV lower), at a point near k = (0.5, 0.36, −0.5) (2 valleys, in one spin–orbit branch, 0.15 eV lower), at the zone-boundary point k = (0.5, 0.5, −0.5) (one valley, in one spin–orbit branch, 0.15 eV lower) and further off at other points. Here k is in the reciprocal axes of the conventional cell. Valleys with a barrier of under 15 meV between them count as one. Where the coupling parts the spins, a valley that is named for a point may lie beside it. Where two bands cross, the interpolation can make the crossing look like a valley.", "The sums count the calculated bands' states within 1.2 eV of the band edges, with BoltzTraP2's limit on the Fermi function's argument (fd._FD_XMAX) set to 60. For the second set, our script finds the mean squared velocity at each energy in bins of 0.005 meV, on up to eight randomly shifted k-meshes.", "BoltzTraP2 interpolated the bands from 399 k-points that symmetry leaves distinct, and misses further points near the edges by about 1 meV. The crystal's lattice planes lie up to 8.0 Å apart, so each k-point near a band edge was put on a line of 16 across the zone, at right angles to those planes. As a check, the sums were repeated with lines of half as many, and with a Fourier series that is smoother from one line to the next, each time with other random shifts. That changes the given tables of Seebeck coefficients and conductivities by 1% or less, with a coefficient's size taken as at least 86 μV/K and at most 500.", "The highest power factor is sought among the dopings of 10¹⁷ to 10²¹ per cm³ that give the coefficient the carriers' own sign, and leave the Fermi level within 0.5 eV of the gap. At 300, 600 and 900 K it is still rising at one of those limits."]}, "run_times": {"this_property": ["r²SCAN+SOC single point with band energies, 4 runs (20 atoms, 48 k-points): from 12 s (bands at 8 k-points) to 42 s (bands at 63 k-points) on 16 vCPUs, summing to 1.8 min.", "Gaussian-process model of a hybrid's correction to the bands, 3 runs: 1 to 2 s each on 4 vCPUs (AMD EPYC), summing to 5 s.", "HSE06+SOC single point with band energies, 2 runs (20 atoms, 18 k-points, light settings): 3.6 min (bands at 14 k-points) and 4.9 min (bands at 18 k-points) on 16 vCPUs (Intel Xeon).", "r²SCAN+SOC single point with band energies, 3 runs (20 atoms, 48 k-points): from 66 s to 2.2 min (both of those: bands at 100 k-points) on 16 vCPUs (Intel Xeon), summing to 5.2 min.", "BoltzTraP2, band interpolation and Boltzmann transport, 3 runs (20 atoms, 28 bands): from 29 s to 53 s (both of those: 399 irreducible k-points) on 4 vCPUs (AMD EPYC), summing to 2.0 min.", "BoltzTraP2, band interpolation and search for valleys (20 atoms, 28 bands, 104 irreducible k-points): 3 s on 4 vCPUs (AMD EPYC).", "Together these used 4.3 vCPU-hours."]}}